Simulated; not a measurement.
{"material": "ZnO with Cd on 25% of the cation sites, as a (0001) film at +2% biaxial strain", "series": ["ZnO with 12 X on cation sites, in a cell of 48 formula units, as a film at +2% strain: the element X changes", "ZnO with n Cd on cation sites, in a cell of 48 formula units, as a film at +2% strain: the number n changes", "ZnO with 12 Cd on cation sites, in a cell of 48 formula units, as a film: the strain changes"], "method": "Plane-wave PAW DFT in our DFT code, with static nuclei, in a neutral periodic cell of 48 formula units, Zn36Cd12O48. Structures were searched with the learned potential PET-MAD, which also proposed the steps, and relaxed on r²SCAN+rVV10's forces at the k-point (¼, ¼, ¼). Values in r²SCAN, PBEsol and LDA are each relaxed again in that functional, on its own lattice, and HSE06's are single points on the r²SCAN+rVV10 structures. Energies, gaps and charges are taken on four k-points that include Γ, after a search for lower electronic states, which also tries spin in the main method, and in the others if the gap is narrow. A gap is between the last filled and the first empty level there, a defect's included. The smooth cutoff is centred at 570 eV, or 510 eV in HSE06. The film is a bulk cell with no surfaces, whose plane is held at this strain from the same composition's stress-free wurtzite phase (positive is tensile). Its height is free. The cations are in one fixed quasi-random arrangement. Coordinations are Hoppe's effective ones, with their weighted bond lengths. The dopants' and vacancies' sites aren't searched again in the reversed state, so it can differ in energy. Uniform reversal is a climbing elastic band on which the columns of atoms along c are held in step. The atoms are otherwise free. A barrier is its top over the starting state. That top wasn't tested for a second unstable direction, so a lower way may lie beside it. The polarisation is half the charge that a reversal moves along c, by Berry phases. Those phases, and the images' and the reversed state's energies, are at (¼, ¼, ¼). The steepest slope is the field along c at which the band's own path would run downhill throughout. Nothing is relaxed in a field, so it only estimates the intrinsic coercive field. Real films switch by nuclei and moving walls, at lower fields. The free path holds no atoms, and its barrier depends on the cell's size. It was searched with PET-MAD, on which its way between the saddles rests. The other methods have only the saddle that is highest in the main one.", "known_errors": ["The checks against measurements give mean differences, for r²SCAN+rVV10 unless another method is named. Our marks were set beforehand. A value's is in brackets, and changes between compositions or stresses have to be within 50% of their size, with 80% going the right way.", "The polarisation, against the remanent one of AlScN, AlBN, AlYN, AlGdN, GaScN and ZnMgO films: 7% off on 15 values (mark 10%); the changes are 37% off; 6 of 6 go the right way. This met our marks.", "The steepest slope of a uniform reversal's energy against its polarisation, in stress-free cells, against alloy films' coercive fields: 4.0 times as large on 9 values (mark 50%). This missed our marks. In clamped AlScN it's 6 times. Films switch by nuclei and moving walls.", "That slope's relative changes, against those of coercive fields: the changes are 39% off; 12 of 14 go the right way. This met our marks.", "Barriers have no measured values. Other dopants weren't checked, nor the effects of vacancies.", "VASP's r²SCAN+rVV10 differs by 1% on 6 barriers (of 228 meV per formula unit on average).", "In undoped crystals, on 24 barriers (of 409 meV per formula unit on average), the differences from the RPA are 3% for r²SCAN+rVV10, 4% for r²SCAN, 8% for PBEsol, 4% for LDA and 2% for HSE06.", "The free path is searched twice, the second time harder, and the lower sound one is kept. ", "Our DFT code warns that the Berry phases' mesh is coarse, but 2×2×4 k-points changed 7 polarisations by 0.2% at most.", "Another quasi-random arrangement of the dopants changed 12 uniform barriers by 4% on average, and 19 meV per formula unit at most."], "starting_state": {"r²SCAN+rVV10": {"a_A": 3.386, "c_A": 5.166, "c_over_a": 1.526, "mean_u": 0.3957, "least_and_most_buckling_of_a_column_A": [0.33, 0.61], "volume_per_cation_site_A3": 25.64, "by_element": {"Zn": {"coordination": 4.0, "bond_A": 1.985, "bader_charge_e": 1.29}, "Cd": {"coordination": 4.0, "bond_A": 2.192, "bader_charge_e": 1.22}, "O": {"coordination": 3.8, "bond_A": 2.017, "bader_charge_e": -1.27}}, "mean_stress_in_the_plane_GPa": 3.3}, "gap_eV": {"r²SCAN+rVV10": 0.8, "HSE06": 2.03}}, "uniform_reversal": {"by the layered hexagonal structure": {"motion": "Each buckled layer flattens, and buckles the other way.", "barrier_meV_per_formula_unit": {"r²SCAN+rVV10": 136.2, "r²SCAN": 140.7, "PBEsol": 143.1, "LDA": 152.2, "HSE06": 174.4}, "polarisation_uC_per_cm2": {"r²SCAN+rVV10": 69.5, "r²SCAN": 69.5, "PBEsol": 70.8, "LDA": 72.5}, "steepest_slope_as_a_field_there_and_back_MV_per_cm": {"r²SCAN+rVV10": [17.6, 17.6], "r²SCAN": [17.9, 17.8], "PBEsol": [17.9, 17.9], "LDA": [19.3, 19.4]}, "reversed_state's_energy_meV_per_formula_unit": {"r²SCAN+rVV10": 0.8, "r²SCAN": 0.8, "PBEsol": 0.6, "LDA": 0.6}, "r²SCAN+rVV10": {"anions'_mean_travel_against_the_cations_A": 1.077, "effective_charge_of_an_anion_over_that_travel_e": -2.06, "images": {"charge_switched_uC_per_cm2": [0.0, 5.1, 12.8, 24.1, 38.3, 53.7, 69.4, 84.9, 100.0, 114.3, 125.7, 133.6, 138.9], "energy_meV_per_formula_unit": [0.0, 6.2, 25.0, 56.0, 93.9, 124.8, 136.6, 125.2, 95.0, 57.3, 26.0, 7.1, 0.8], "largest_force_left_eV_per_A": 0.03}}, "top": {"r²SCAN+rVV10": {"a_A": 3.386, "c_A": 4.785, "c_over_a": 1.413, "mean_u": 0.4999, "least_and_most_buckling_of_a_column_A": [0.0, 0.0], "volume_per_cation_site_A3": 23.75, "by_element": {"Zn": {"coordination": 3.4, "bond_A": 1.929, "bader_charge_e": 1.3}, "Cd": {"coordination": 4.3, "bond_A": 2.17, "bader_charge_e": 1.23}, "O": {"coordination": 3.4, "bond_A": 1.97, "bader_charge_e": -1.28}}, "mean_stress_in_the_plane_GPa": -10.6}, "gap_eV": {"r²SCAN+rVV10": 0.96, "HSE06": 2.24}}}}, "lowest_free_path_found": {"search": "PET-MAD relaxed 10 paths, towards 1 reversed state. The one that was kept, by its r²SCAN+rVV10 top, began as the route by the layered hexagonal structure, taken by single columns. It has 16 high summits in PET-MAD, of which r²SCAN+rVV10 refined 1.", "barrier_meV_per_formula_unit": {"r²SCAN+rVV10": 49.7, "r²SCAN": 46.2, "PBEsol": 45.0, "LDA": 50.5, "HSE06": 46.9}, "r²SCAN+rVV10": {"barrier_eV_per_cell": 2.39, "barrier_over_the_lowest_uniform_one": 0.36, "columns_at_the_top": {"under a fifth of the way": 13, "on their way": 1, "over four fifths of the way": 10}}, "top": {"r²SCAN+rVV10": {"a_A": 3.386, "c_A": 5.187, "c_over_a": 1.532, "mean_u": 0.485, "least_and_most_buckling_of_a_column_A": [-0.61, 0.63], "volume_per_cation_site_A3": 25.75, "by_element": {"Zn": {"coordination": 3.9, "bond_A": 1.976, "bader_charge_e": 1.29}, "Cd": {"coordination": 4.0, "bond_A": 2.189, "bader_charge_e": 1.22}, "O": {"coordination": 3.7, "bond_A": 2.007, "bader_charge_e": -1.27}}, "mean_stress_in_the_plane_GPa": 1.4}, "gap_eV": {"r²SCAN+rVV10": 0.81, "HSE06": 2.06}}}, "changes": {"from": "ZnO with Cd on 25% of the cation sites, as a (0001) film at 0% biaxial strain", "the barrier to uniform reversal by the layered hexagonal structure, in meV per formula unit": {"r²SCAN+rVV10": -81.1, "r²SCAN": -86.0, "PBEsol": -82.8, "LDA": -89.7, "HSE06": -110.3, "methods_agree_on_the_sign": "yes"}, "the barrier on the lowest free path found, in meV per formula unit": {"r²SCAN+rVV10": -10.4, "r²SCAN": -8.1, "PBEsol": -7.2, "LDA": -9.1, "HSE06": -3.9, "methods_agree_on_the_sign": "yes"}, "the polarisation that reverses by the layered hexagonal structure, in μC/cm²": {"r²SCAN+rVV10": -9.6, "r²SCAN": -9.1, "PBEsol": -8.8, "LDA": -9.5, "methods_agree_on_the_sign": "yes"}}, "r²SCAN+rVV10_structure_at_the_top_by_the_layered_hexagonal_structure": {"cell_A": [[10.158, 0.0, 0.0], [0.0, 11.729, 0.0], [0.0, 0.0, 9.571]], "fractional_positions": {"Zn": "0.9958 0.0098 0.9764; 0.1519 0.2560 0.9753; 0.9995 0.1647 0.2296; 0.1632 0.4108 0.2286; 0.9948 0.0025 0.4729; 0.1557 0.2492 0.4744; 0.9890 0.1663 0.7197; 0.1532 0.4154 0.7187; 0.0000 0.4971 0.9692; 0.0009 0.6712 0.2266; 0.1641 0.9245 0.2238; 0.9954 0.5042 0.4770; 0.1582 0.7532 0.4741; 0.9916 0.6651 0.7209; 0.1571 0.9204 0.7260; 0.3278 0.1739 0.2265; 0.5026 0.4060 0.2242; 0.5071 0.2454 0.4746; 0.3282 0.4910 0.9721; 0.5028 0.7366 0.9724; 0.4994 0.9245 0.2312; 0.5051 0.7502 0.4750; 0.5082 0.9129 0.7163; 0.8373 0.2545 0.9762; 0.6671 0.1616 0.2279; 0.6743 0.9997 0.4751; 0.8310 0.2496 0.4727; 0.6775 0.1591 0.7217; 0.8385 0.4142 0.7213; 0.6749 0.5037 0.9722; 0.8339 0.7492 0.9715; 0.8382 0.9211 0.2288; 0.6753 0.5021 0.4720; 0.8352 0.7524 0.4754; 0.6762 0.6705 0.7205; 0.8396 0.9164 0.7196", "Cd": "0.1592 0.7504 0.9754; 0.3400 0.0030 0.9747; 0.5045 0.2550 0.9722; 0.3333 0.0016 0.4750; 0.3236 0.1669 0.7247; 0.5109 0.4187 0.7207; 0.3284 0.6588 0.2252; 0.3332 0.4941 0.4749; 0.3291 0.6711 0.7239; 0.6727 0.9913 0.9748; 0.8434 0.4152 0.2244; 0.6693 0.6713 0.2229", "O": "0.9995 0.0038 0.2273; 0.1595 0.2482 0.2256; 0.9950 0.1654 0.4766; 0.1475 0.4109 0.4704; 0.9971 0.0052 0.7221; 0.1443 0.2552 0.7245; 0.9948 0.1702 0.9730; 0.1618 0.4176 0.9771; 0.0182 0.5118 0.2238; 0.1562 0.7622 0.2282; 0.9976 0.6660 0.4777; 0.1508 0.9149 0.4726; 0.9967 0.5027 0.7223; 0.1458 0.7582 0.7210; 0.9830 0.6555 0.9698; 0.1536 0.9281 0.9769; 0.3332 0.0060 0.2272; 0.5013 0.2418 0.2294; 0.3300 0.1863 0.4680; 0.5204 0.4099 0.4721; 0.3336 0.9823 0.7222; 0.5148 0.2365 0.7165; 0.3160 0.1815 0.9830; 0.5039 0.4355 0.9719; 0.3345 0.4773 0.2216; 0.4945 0.7657 0.2365; 0.3300 0.6797 0.4752; 0.5162 0.9141 0.4833; 0.3178 0.4886 0.7260; 0.5155 0.7500 0.7107; 0.3412 0.6556 0.9743; 0.5008 0.8950 0.9639; 0.6686 0.9967 0.2281; 0.8329 0.2359 0.2335; 0.6697 0.1626 0.4696; 0.8354 0.4152 0.4769; 0.6733 0.9969 0.7217; 0.8301 0.2523 0.7155; 0.6831 0.1692 0.9797; 0.8354 0.4157 0.9690; 0.6569 0.4925 0.2155; 0.8481 0.7607 0.2330; 0.6711 0.6649 0.4739; 0.8351 0.9165 0.4754; 0.6889 0.5102 0.7287; 0.8354 0.7549 0.7140; 0.6718 0.6679 0.9697; 0.8544 0.9068 0.9728"}}, "run_times": ["one route's r²SCAN+rVV10 relaxations and elastic bands in our DFT code, with starts and steps from PET-MAD (96 atoms): 678 s on 8 vCPUs (AMD EPYC 9755).", "a search for paths with PET-MAD, and its r²SCAN+rVV10 saddles in our DFT code, 2 runs (96 atoms): 2,009 to 5,426 s each on 16 vCPUs (AMD EPYC 9755).", "r²SCAN+rVV10 single points in our DFT code, with a search for lower electronic states and Bader charges (96 atoms): 664 s on 8 vCPUs (AMD EPYC 9755).", "the phases, bands and saddle relaxed again in r²SCAN, in our DFT code, with steps from PET-MAD (96 atoms): 495 s on 8 vCPUs (AMD EPYC 9755).", "r²SCAN single points in our DFT code, with a search for lower electronic states (96 atoms): 143 s on 8 vCPUs (AMD EPYC 9755).", "the phases, bands and saddle relaxed again in PBEsol, in our DFT code, with steps from PET-MAD (96 atoms): 522 s on 8 vCPUs (AMD EPYC 9755).", "PBEsol single points in our DFT code, with a search for lower electronic states (96 atoms): 526 s on 8 vCPUs (AMD EPYC 9755).", "the phases, bands and saddle relaxed again in LDA, in our DFT code, with steps from PET-MAD (96 atoms): 540 s on 8 vCPUs (AMD EPYC 9755).", "LDA single points in our DFT code, with a search for lower electronic states (96 atoms): 609 s on 8 vCPUs (AMD EPYC 9755).", "HSE06 single points in our DFT code, with a search for lower electronic states (96 atoms): 68 s on one H100.", "r²SCAN+rVV10 single points in our DFT code, with a search for lower electronic states and Berry phases (96 atoms): 248 s on 8 vCPUs (AMD EPYC 9755).", "r²SCAN single points in our DFT code, with a search for lower electronic states and Berry phases (96 atoms): 256 s on 8 vCPUs (AMD EPYC 9755).", "PBEsol single points in our DFT code, with a search for lower electronic states and Berry phases (96 atoms): 151 s on 8 vCPUs (AMD EPYC 9755).", "LDA single points in our DFT code, with a search for lower electronic states and Berry phases (96 atoms): 210 s on 8 vCPUs (AMD EPYC 9755)."]}